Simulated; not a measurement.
{"material": "P4₂/mnm Ti₂N(210) on Pnma Ir₃Si₄(100)", "family": "joints between two conductors", "design": {"substrate": "Ir3Si4", "film": "Ti2N", "fit": 1}, "method": "One abrupt interface between two stoichiometric slabs in vacuum, at 0 K, with the film strained to the substrate. Indices are on the axes of each space group's standard setting. Each crystal was relaxed beforehand in r²SCAN+rVV10 in VASP. The learned potential PET-MAD ranked its faces and endings, and with D3 chose the arrangement, and but for magnetic metals and some other magnets set the film's thinning and inner displacements and each slab's far face, which DFT holds as they are. r²SCAN+rVV10 in our DFT code (PAW, 480 eV, dipole correction) relaxed up to 6 Å on each side of the interface, and the same atoms of each slab alone, for up to three pairs of endings. The values are those of the pair with the highest work of separation less the cost of its two cuts, which is the potential's less what the bare slabs gain in DFT.", "check_against_measurements": {"summary": "The works were compared with published values for 30 pairs. The 6 pairs of solid elements, whose values rest on estimated surface energies, were 0.27 J/m² off (root mean square), but the 24 of a metal on a carbide, nitride or boride, mostly measured as liquid drops and then raised by 28% (the median by which the solid metals' calculated surface energies exceed their liquids' measured surface tensions), were 1.3 J/m² too high on average, and their differences hardly beat predicting none (1.15 against 1.26 J/m²). The work functions of 41 faces, nearly all of elements, were 0.31 eV off, and 0.11 eV too low on average. Works between other compounds, and the distance, are unchecked. About a fifth of the library was added after this comparison: most of its magnets, ordered alloys and semimetals, every crystal of over 24 atoms, and those with Pr, Nd or a noble gas.", "properties": {"work of separation": {"bar": "missed, with an error in a change of 1.18 J/m², against a bar of 0.45 and 1.44 for predicting no change", "least_change_taken_as_resolved": "1.45 J/m²"}, "contact potential": {"bar": "missed, with an error in a change of 0.41 eV, against a bar of 0.30 and 0.82 for predicting no change", "least_change_taken_as_resolved": "0.45 eV"}}}, "warnings": ["Only those faces of Ir₃Si₄ that have small cells were tried, so it may have one of lower energy.", "Nothing tests how far the two crystals would react in time, or whether this interface could be grown. Other faces, endings or oxygen contents can give very different values."], "caution": "Some of these results are doubtful; see the notes after them.", "substrate": {"formula": "Ir3Si4", "space_group": "Pnma", "lattice_lengths_A": [18.859, 3.691, 5.79], "face": "(100)", "cells_in_the_ending": 1, "outer_planes_before_relaxing": "Si, Ir₂ at 1.0 Å, Si at 1.6 Å, Si at 2.6 Å", "on_the_relaxed_bare_face": "each element's outermost atom lies at a depth of 0.0 Å for Si and 1.2 Å for Ir", "bare_work_function_eV": 4.68}, "film": {"formula": "Ti2N", "space_group": "P4_2/mnm", "lattice_lengths_A": [4.933, 4.933, 3.024], "face": "(210)", "cells_in_the_ending": 1, "outer_planes_before_relaxing": "Ti₂, TiN at 0.6 Å, Ti at 0.9 Å, N at 1.6 Å", "on_the_relaxed_bare_face": "each element's outermost atom lies at a depth of 0.0 Å for Ti and 0.1 Å for N", "note": "The lattice lengths are the unstrained crystal's, and the bare levels the strained film's.", "bare_work_function_eV": 4.18}, "fit": "2 cells of Ti₂N(210) on 3 of Ir₃Si₄(100), with [001] along [001], in 64.1 Å² and 156 atoms; the film is strained by +0.4% and −4.2% in the plane and +1.4% along its normal", "values": {"work_of_separation_J_per_m2": 4.03, "shortest_distance_across_A": 2.41, "contact_potential_eV": -0.5}, "standard_errors": {"work_of_separation_J_per_m2": 0.13, "contact_potential_eV": 0.07, "shortest_distance_across_A": 0.31}, "definitions": {"work_of_separation_J_per_m2": "The energy to part the interface into two relaxed slabs, with the film still strained.", "shortest_distance_across_A": "The shortest distance between an atom of the substrate and one of the film.", "contact_potential_eV": "The film's work function less the substrate's, on the bare faces that join.", "standard_errors": "Rough allowances for tied endings, a field in a slab, charge in r²SCAN's bands or a semimetal's gap on the k-mesh. They aren't statistical, and leave out the method's own error."}, "search": ["the learned potential PET-MAD, with D3's dispersion, relaxed 48 placings of 6 pairs of endings, and has a work of separation of 4.46 J/m² for this one", "Ir₃Si₄ ends, before relaxing and in one cell of its face, in Si, Ir₂ at 1.0 Å, Si at 1.6 Å, Si at 2.6 Å", "Ti₂N ends, before relaxing and in one cell of its face, in Ti₂, TiN at 0.6 Å, Ti at 0.9 Å, N at 1.6 Å"], "other_endings": ["in the same DFT with Ir₃Si₄ ending in Si, Si at 1.0 Å, Ir₂ at 1.6 Å, Si at 2.6 Å, which ranks 0.11 J/m² behind: contact potential −0.36 eV and work of separation 3.78 J/m², with a bare work function of 4.54 eV for Ir₃Si₄ and N–Si nearest across (its joined cell's furthest atom, of Si, moved 1.96 Å; less sure, for a rearranged joined cell)", "in the same DFT with Ir₃Si₄ ending in Si, Ir at 0.3 Å, Ir at 1.5 Å, Si at 1.9 Å, which ranks 0.43 J/m² behind: contact potential −0.57 eV and work of separation 3.46 J/m², with a bare work function of 4.75 eV for Ir₃Si₄ and N–Ir nearest across (its joined cell's furthest atom, of Si, moved 1.04 Å)", "another pair of endings ties with the first, in this ranking or in the potential's alone, so its values could have come first"], "bonding": "shortest distance across 2.41 Å (Ti–Si, the film's atom first); contacts within 1.17 times their covalent radii and 0.7 Å of both atoms' shortest: Ti–Si 18.7 per nm² at 2.41–2.94 Å, Ti–Ir 18.7 per nm² at 2.74–3.24 Å", "structure": {"cell_A": [[0.0, 5.79, 0.0], [-11.073, 0.0, 0.0], [0.0, 0.0, 44.8]], "symbols": "Si Ir Ir Si Si Si Ir Ir Si Si Si Ir Ir Si Si Ir Ir Si Si Si Ir Ir Si Si Si Ir Ir Si Si Ir Ir Si Si Si Ir Ir Si Si Si Ir Ir Si Si Ir Ir Si Si Si Ir Ir Si Si Si Ir Ir Si Si Ir Ir Si Si Si Ir Ir Si Si Si Ir Ir Si Si Ir Ir Si Si Si Ir Ir Si Si Si Ir Ir Si N Ti Ti N Ti Ti N Ti Ti N Ti Ti N Ti Ti N Ti Ti N Ti Ti N Ti Ti N Ti Ti N Ti Ti N Ti Ti N Ti Ti N Ti Ti N Ti Ti N Ti Ti N Ti Ti N Ti Ti N Ti Ti N Ti Ti N Ti Ti N Ti Ti N Ti Ti N Ti Ti N Ti Ti", "substrate_atoms": 84, "positions_from_the_learned_potential_A": [[-4.62, 1.75, 6.74], [-6.46, 2.94, 7.67], [-4.62, 5.16, 7.62], [-6.47, 0.63, 8.06], [-4.62, 3.32, 9.19], [-4.62, 0.15, 9.91], [-6.46, 1.72, 10.3], [-4.61, 4.03, 11.47], [-6.46, 5.64, 11.82], [-6.46, 2.45, 12.59], [-4.61, 5.14, 13.59], [-6.46, 0.62, 14.16], [-4.61, 2.9, 14.2], [-6.46, 4.15, 15.22], [-4.61, 1.25, 15.97], [-6.46, 0.0, 16.99], [-4.61, 3.52, 17.03], [-6.46, 2.25, 17.6], [-4.61, 5.34, 18.6], [-4.6, 2.73, 19.36], [-6.45, 1.11, 19.7], [-4.61, 4.6, 20.91], [-6.42, 3.02, 21.27], [-6.45, 0.44, 21.98], [-4.51, 3.54, 23.13], [-6.38, 2.25, 23.68], [-4.65, 0.05, 23.55], [-6.49, 4.53, 24.31], [-0.93, 1.75, 6.74], [-2.77, 2.94, 7.67], [-0.93, 5.16, 7.62], [-2.78, 0.63, 8.06], [-0.93, 3.32, 9.19], [-0.92, 0.15, 9.91], [-2.77, 1.72, 10.3], [-0.92, 4.03, 11.47], [-2.77, 5.64, 11.82], [-2.77, 2.45, 12.59], [-0.92, 5.14, 13.59], [-2.77, 0.62, 14.16], [-0.92, 2.9, 14.2], [-2.77, 4.15, 15.22], [-0.92, 1.25, 15.97], [-2.77, 0.0, 16.99], [-0.92, 3.52, 17.03], [-2.77, 2.25, 17.6], [-0.92, 5.34, 18.6], [-0.93, 2.73, 19.36], [-2.77, 1.12, 19.73], [-0.94, 4.62, 20.91], [-2.78, 3.02, 21.28], [-2.76, 0.39, 22.03], [-1.06, 3.53, 23.14], [-2.78, 2.18, 23.67], [-0.86, 0.06, 23.57], [-2.71, 0.12, 24.97], [-8.31, 1.75, 6.74], [-10.16, 2.94, 7.67], [-8.31, 5.16, 7.62], [-10.16, 0.63, 8.06], [-8.31, 3.32, 9.19], [-8.31, 0.15, 9.91], [-10.15, 1.72, 10.3], [-8.31, 4.03, 11.47], [-10.15, 5.64, 11.82], [-10.15, 2.45, 12.59], [-8.3, 5.14, 13.59], [-10.15, 0.62, 14.16], [-8.3, 2.9, 14.2], [-10.15, 4.15, 15.22], [-8.3, 1.25, 15.97], [-10.15, 0.0, 16.99], [-8.3, 3.52, 17.03], [-10.15, 2.25, 17.6], [-8.3, 5.34, 18.6], [-8.3, 2.71, 19.35], [-10.16, 1.1, 19.68], [-8.3, 4.56, 20.88], [-10.19, 3.03, 21.25], [-10.13, 0.43, 21.94], [-8.29, 3.38, 23.02], [-10.21, 2.23, 23.6], [-8.3, 0.0, 23.46], [-10.17, 4.51, 24.17], [-4.75, 3.05, 38.06], [-6.56, 3.05, 37.46], [-0.82, 1.61, 37.45], [-7.92, 1.61, 37.37], [-3.86, 1.6, 37.26], [-9.32, 3.05, 36.92], [-0.25, 3.05, 36.22], [-2.19, 3.05, 35.35], [-7.52, 1.61, 35.24], [-3.63, 1.61, 35.12], [-10.8, 1.61, 34.87], [-5.02, 3.06, 34.72], [-6.98, 3.06, 33.92], [-8.93, 3.06, 33.21], [-3.08, 1.61, 33.07], [-10.31, 1.61, 32.85], [-6.53, 1.61, 32.6], [-0.58, 3.05, 32.39], [-2.56, 3.06, 31.73], [-4.52, 3.06, 31.06], [-9.81, 1.61, 30.84], [-5.9, 1.61, 30.62], [-2.06, 1.61, 30.33], [-7.29, 3.06, 30.3], [-9.28, 3.06, 29.56], [-0.15, 3.05, 28.63], [-5.42, 1.58, 28.58], [-1.54, 1.6, 28.23], [-8.66, 1.61, 28.34], [-2.96, 3.05, 28.0], [-4.94, 3.04, 27.24], [-6.91, 3.08, 26.52], [-1.11, 1.67, 26.1], [-8.3, 1.67, 26.38], [-4.49, 1.61, 25.87], [-9.67, 3.09, 26.16], [-4.75, 0.15, 38.06], [-6.56, 0.16, 37.46], [-0.82, 4.5, 37.45], [-7.92, 4.5, 37.37], [-3.86, 4.5, 37.26], [-9.32, 0.16, 36.92], [-0.25, 0.16, 36.22], [-2.19, 0.16, 35.35], [-7.52, 4.5, 35.24], [-3.63, 4.5, 35.12], [-10.8, 4.5, 34.87], [-5.02, 0.16, 34.72], [-6.98, 0.16, 33.92], [-8.93, 0.16, 33.21], [-3.08, 4.5, 33.07], [-10.31, 4.5, 32.85], [-6.53, 4.5, 32.6], [-0.58, 0.16, 32.39], [-2.56, 0.16, 31.73], [-4.52, 0.17, 31.06], [-9.81, 4.51, 30.84], [-5.9, 4.51, 30.62], [-2.06, 4.5, 30.33], [-7.3, 0.16, 30.33], [-9.29, 0.17, 29.56], [-0.13, 0.16, 28.56], [-5.41, 4.52, 28.59], [-1.53, 4.5, 28.23], [-8.67, 4.53, 28.35], [-2.93, 0.16, 27.83], [-4.98, 0.15, 27.18], [-6.93, 0.21, 26.29], [-1.08, 4.45, 26.15], [-8.32, 4.54, 26.42], [-4.45, 4.44, 25.9], [-9.64, 0.26, 25.95]], "relaxed_positions_A": [[-4.62, 1.75, 6.74], [-6.46, 2.94, 7.67], [-4.62, 5.16, 7.62], [-6.47, 0.63, 8.06], [-4.62, 3.32, 9.19], [-4.62, 0.15, 9.91], [-6.46, 1.72, 10.3], [-4.61, 4.03, 11.47], [-6.46, 5.64, 11.82], [-6.46, 2.45, 12.59], [-4.61, 5.14, 13.59], [-6.46, 0.62, 14.16], [-4.61, 2.9, 14.2], [-6.46, 4.15, 15.22], [-4.61, 1.25, 15.97], [-6.46, 0.0, 16.99], [-4.61, 3.52, 17.03], [-6.46, 2.25, 17.6], [-4.61, 5.34, 18.6], [-4.61, 2.74, 19.37], [-6.44, 1.12, 19.71], [-4.61, 4.61, 20.91], [-6.43, 3.04, 21.29], [-6.45, 0.48, 22.01], [-4.51, 3.59, 23.2], [-6.37, 2.29, 23.74], [-4.65, 0.09, 23.57], [-6.5, 4.59, 24.39], [-0.93, 1.75, 6.74], [-2.77, 2.94, 7.67], [-0.93, 5.16, 7.62], [-2.78, 0.63, 8.06], [-0.93, 3.32, 9.19], [-0.92, 0.15, 9.91], [-2.77, 1.72, 10.3], [-0.92, 4.03, 11.47], [-2.77, 5.64, 11.82], [-2.77, 2.45, 12.59], [-0.92, 5.14, 13.59], [-2.77, 0.62, 14.16], [-0.92, 2.9, 14.2], [-2.77, 4.15, 15.22], [-0.92, 1.25, 15.97], [-2.77, 0.0, 16.99], [-0.92, 3.52, 17.03], [-2.77, 2.25, 17.6], [-0.92, 5.34, 18.6], [-0.94, 2.74, 19.38], [-2.78, 1.13, 19.72], [-0.95, 4.62, 20.89], [-2.78, 3.03, 21.29], [-2.77, 0.42, 22.03], [-1.06, 3.57, 23.17], [-2.77, 2.2, 23.66], [-0.86, 0.08, 23.55], [-2.67, 0.2, 25.02], [-8.31, 1.75, 6.74], [-10.16, 2.94, 7.67], [-8.31, 5.16, 7.62], [-10.16, 0.63, 8.06], [-8.31, 3.32, 9.19], [-8.31, 0.15, 9.91], [-10.15, 1.72, 10.3], [-8.31, 4.03, 11.47], [-10.15, 5.64, 11.82], [-10.15, 2.45, 12.59], [-8.3, 5.14, 13.59], [-10.15, 0.62, 14.16], [-8.3, 2.9, 14.2], [-10.15, 4.15, 15.22], [-8.3, 1.25, 15.97], [-10.15, 0.0, 16.99], [-8.3, 3.52, 17.03], [-10.15, 2.25, 17.6], [-8.3, 5.34, 18.6], [-8.3, 2.72, 19.37], [-10.16, 1.11, 19.68], [-8.29, 4.58, 20.87], [-10.18, 3.06, 21.25], [-10.14, 0.48, 21.95], [-8.29, 3.43, 23.07], [-10.22, 2.26, 23.64], [-8.31, 0.01, 23.46], [-10.19, 4.54, 24.22], [-4.81, 3.14, 38.12], [-6.61, 3.14, 37.51], [-0.87, 1.69, 37.51], [-7.97, 1.69, 37.42], [-3.91, 1.69, 37.32], [-9.37, 3.14, 36.98], [-0.3, 3.14, 36.28], [-2.24, 3.14, 35.41], [-7.57, 1.69, 35.29], [-3.68, 1.7, 35.17], [-10.86, 1.69, 34.92], [-5.07, 3.14, 34.78], [-7.03, 3.14, 33.98], [-8.98, 3.14, 33.26], [-3.13, 1.7, 33.13], [-10.36, 1.7, 32.9], [-6.58, 1.7, 32.65], [-0.64, 3.14, 32.45], [-2.61, 3.14, 31.78], [-4.58, 3.15, 31.12], [-9.79, 1.7, 30.91], [-5.93, 1.7, 30.66], [-2.13, 1.7, 30.39], [-7.3, 3.14, 30.31], [-9.3, 3.14, 29.62], [-0.18, 3.15, 28.73], [-5.38, 1.67, 28.63], [-1.54, 1.7, 28.32], [-8.72, 1.7, 28.36], [-2.92, 3.15, 28.03], [-4.9, 3.13, 27.3], [-6.9, 3.16, 26.61], [-1.05, 1.79, 26.22], [-8.26, 1.72, 26.38], [-4.45, 1.73, 25.91], [-9.62, 3.14, 26.17], [-4.81, 0.24, 38.12], [-6.61, 0.24, 37.51], [-0.87, 4.59, 37.51], [-7.97, 4.59, 37.42], [-3.91, 4.58, 37.32], [-9.37, 0.24, 36.98], [-0.3, 0.25, 36.28], [-2.24, 0.25, 35.41], [-7.57, 4.59, 35.29], [-3.68, 4.59, 35.17], [-10.86, 4.59, 34.92], [-5.07, 0.25, 34.78], [-7.03, 0.25, 33.98], [-8.98, 0.25, 33.26], [-3.13, 4.59, 33.13], [-10.36, 4.59, 32.9], [-6.58, 4.59, 32.65], [-0.64, 0.24, 32.45], [-2.61, 0.25, 31.78], [-4.58, 0.25, 31.12], [-9.8, 4.59, 30.9], [-5.93, 4.59, 30.66], [-2.13, 4.59, 30.4], [-7.32, 0.25, 30.32], [-9.31, 0.26, 29.61], [-0.17, 0.26, 28.69], [-5.37, 4.61, 28.64], [-1.53, 4.6, 28.34], [-8.72, 4.6, 28.36], [-2.9, 0.25, 27.89], [-4.94, 0.25, 27.23], [-6.89, 0.27, 26.39], [-0.99, 4.56, 26.28], [-8.3, 4.6, 26.44], [-4.44, 4.54, 25.98], [-9.61, 0.32, 25.95]], "largest_force_eV_per_A": 0.073}, "notes_on_the_results": {"warnings": ["The joined cell has rearranged, moving an atom of Si in Ir₃Si₄ by 1.5 Å, and another search could end elsewhere.", "Alone, the slab of Ir₃Si₄ has rearranged, moving an atom of Si by 1.3 Å, much as in the joined cell. Its bare levels are that slab's, and the work is measured against it."]}, "run_times": ["structure search with the learned potential PET-MAD and D3 (156 atoms): 319 s on 16 vCPUs (Intel Xeon).", "r²SCAN+rVV10 relaxation of a slab in our DFT code, 7 runs (72 to 156 atoms): 100 to 2,573 s each on 16 vCPUs (Intel Xeon).", "r²SCAN+rVV10 single point of a slab in our DFT code, 3 runs (156 atoms): 191 to 334 s each on 60 vCPUs (AMD EPYC, Intel Xeon).", "r²SCAN+rVV10 single point of a slab in our DFT code, 4 runs (72 to 84 atoms): 69 to 178 s each on 16 vCPUs (AMD EPYC, Intel Xeon)."]}